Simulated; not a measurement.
{"formula": "Ba3Pd7Pt2", "space_group": "R-3m", "property": "Bader charges", "method": {"name": "r²SCAN, with Bader's analysis of the density", "program": "our DFT code", "known_error": "In our tests on over 100 crystals, our DFT code's and VASP's mean charges of an element differed by 0.01 e in the median, and by about 0.3 e at most, in perchlorates, where our DFT code's match a calculation with all the electrons."}, "notes": ["Sites are numbered by element in the order of the structure's list, and are given only where an element's atoms differ by 0.05 e or more.", "A Bader charge is not an oxidation state: in a salt it's usually smaller, and in an alloy it also counts how the atoms share the space.", "Our own script averages the atoms' charges, and gives any maximum of the density on a bond between two like atoms of a non-metal or metalloid to those atoms.", "Electrons between the atoms, as in an electride, count as an atom's unless the density has a maximum there.", "The values leave out spin–orbit coupling."], "values": {"mean_charges_e": {"Ba": 1.23, "Pd": -0.4, "Pt": -0.45}, "charges_of_unlike_sites_e": {"Ba1": 1.31, "Ba2": 1.19, "Pd1": -0.56, "Pd2": -0.37}, "mean_basin_volumes_Å3": {"Ba": 23.3, "Pd": 19.5, "Pt": 19.9}}, "structure": {"cell": {"a": 5.649, "c": 26.706}, "sites": [["Ba", "3a", 0, 0, 0], ["Ba", "6c", 0, 0, 0.1388], ["Pd", "3b", 0, 0, 0.5], ["Pd", "18h", 0.1661, 0.8339, 0.2529], ["Pt", "6c", 0, 0, 0.3326]], "relaxed_in": "r²SCAN", "starting_structure": "a calculated one from the Alexandria database"}, "ground_state": {"method": "r²SCAN", "program": "our DFT code", "energy_above_hull_meV_per_atom": 57, "magnetic_order": "none"}, "run_times": {"this_property": ["Our DFT code, r²SCAN single point with Bader charges (12 atoms, 392 k-points): 61 s on 4 vCPUs (Intel Xeon)."]}}